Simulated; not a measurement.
{"formula": "Ti5Ga3O", "space_group": "P6_3/mcm", "property": "altermagnetism and spin splitting", "method": {"name": "r²SCAN", "program": "dft", "known_error": "Its classing of a given order agreed with a second analysis for all 137 antiferromagnets in our tests, so it is as sure as the calculated order and structure."}, "notes": ["These values belong to the calculated collinear order, which may well not be the real one, and another order would have others."], "caution": "The crystal's structure or ground state is in some doubt; see the notes after the results.", "values": {"is_altermagnet": false, "largest_spin_moment_within_a_sphere_μB": 0.38}, "structure": {"cell": {"a": 7.536, "c": 5.278}, "sites": [["Ti", "4d", "1/3", "2/3", 0], ["Ti", "6g", 0.2307, 0, 0.25], ["Ga", "6g", 0.5961, 0, 0.25], ["O", "2b", 0, 0, 0]], "relaxed_in": "r²SCAN", "starting_structure": "a calculated one from the Open Quantum Materials Database"}, "ground_state": {"method": "r²SCAN", "program": "dft", "energy_above_hull_meV_per_atom": 0, "magnetic_order": "antiferromagnetic", "kind_of_order_is_decided_in_this_method": false}, "notes_on_the_results": {"notes": ["In the calculated order, spins are parallel out to 2.64 Å, and opposed in 1/3 of the Ti1–Ti1 pairs at 4.35 Å and in 1/3 at 5.09 Å. An element's sites are numbered as they come in the structure. The real crystal's pattern can be another.", "It isn't an altermagnet, since a translation takes one spin's atoms to the other's, which makes the two spins' bands the same at every k-point. None of the orders that were searched is one.", "The remaining notes are on the crystal's structure and ground state.", "The magnetic order is undecided, since the lowest states are too close to rank with confidence. DFT often gives a metal weak moments that the real one lacks, so this one's may not be real."]}}